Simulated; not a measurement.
{"formula": "Ag2ZnSiO4", "space_group": "Pc", "property": "core-level binding energy in X-ray photoemission", "of": {"line": "O 1s"}, "method": {"name": "HSE06 without the valence electrons' spin–orbit coupling, with a core electron taken out of one atom in a supercell of 64 atoms, and the valence electrons relaxed (ΔSCF)", "program": "dft", "known_error": "In our tests without moments, this calculation in HSE06 missed 25 measured lines of B to Ti by 0.45 eV on average, mostly on the low side."}, "notes": ["The hole leaves the supercell charged. The DFT code adds 0.55 eV for its periodic images, with the electrons' permittivity of 4.0 to 4.1 that it gives in r²SCAN.", "Counted from the valence band's top, an energy tells as much of that top as of the atom's charge, and a spectrum that is counted from the Fermi level would lie higher.", "The sites of O are numbered as the structure lists them, and a value without a site is the mean over its atoms.", "The energies are the calculation's own, with no measured line to set their scale. In the supercell, the DFT code's search for a lower state of the electrons was off. Satellites, vibrations and surfaces are left out.", "The remaining notes are on the crystal's structure and ground state.", "r²SCAN puts Cu's and Ag's filled d levels too high, so such a compound's gap is typically 0.8 to 1.5 eV too narrow, and can close."], "values": {"binding_energy_from_the_valence_band_top_eV": 527.7, "binding_energy_from_the_valence_band_top_by_site_eV": {"O1": 527.64, "O2": 527.75, "O3": 527.69, "O4": 527.71}, "counted_from": "the valence band's top"}, "structure": {"cell": {"a": 5.468, "b": 5.454, "c": 8.779, "beta": 127.53}, "sites": [["Ag", "2a", 0, 0.1992, 0], ["Ag", "2a", 0.2194, 0.2986, 0.7348], ["Zn", "2a", 0.4805, 0.1912, 0.4919], ["Si", "2a", 0.7337, 0.3117, 0.2436], ["O", "2a", 0.0643, 0.2892, 0.2812], ["O", "2a", 0.4735, 0.154, 0.0509], ["O", "2a", 0.6248, 0.4012, 0.7109], ["O", "2a", 0.7683, 0.2069, 0.4305]], "relaxed_in": "r²SCAN", "starting_structure": "a measured one from the Crystallography Open Database"}, "ground_state": {"method": "r²SCAN", "program": "dft", "energy_above_hull_meV_per_atom": 15, "magnetic_order": "none"}, "notes_on_the_results": {"notes": ["The same calculation in plain r²SCAN gives a mean of 529.24 eV. Part of that difference is the core's own, and alike in all of the element's crystals."]}, "run_times": {"this_property": ["HSE06 single point (16 atoms, 32 k-points): 63 s on 16 vCPUs (Intel Xeon).", "r²SCAN DFPT permittivity and Born charges with their ground state (16 atoms, 150 k-points, 600-point k-mesh for the field's response in a reduced basis): 9.2 min on 16 vCPUs (Intel Xeon).", "pydefect, image-charge correction: 1 s on 4 vCPUs (Intel Xeon).", "HSE06 ΔSCF core-level binding energy from a ground state and a spin-polarised core-hole run, 4 runs (64 atoms, 2×2×2 k-mesh): 18 to 25 min each on 32 vCPUs (AMD EPYC), summing to 86 min.", "r²SCAN single point (16 atoms, 32 k-points): 13 s on 4 vCPUs (Intel Xeon).", "r²SCAN ΔSCF core-level binding energy from a ground state and a spin-polarised core-hole run, 4 runs (64 atoms, 2×2×2 k-mesh): 42 to 68 s each on 16 vCPUs (AMD EPYC), summing to 3.5 min.", "Together these used 50 vCPU-hours."]}}